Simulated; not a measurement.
{"formula": "ScPO4", "space_group": "I4_1/amd", "property": "point defect", "of": {"defect": "Mn on Sc's site"}, "method": {"name": "HSE06 supercell at one k-point, with the atoms held where r²SCAN left them after a search in PBEsol, and corrected for its size", "program": "VASP 6.6.1, with our DFT code for the band gap and the permittivities, and pydefect 0.10.1 for the correction", "known_error": "Twelve levels of V to Ni in five semiconductors, none an oxide or halide, lay 0.2 eV too near the valence band on average and up to 0.75."}, "notes": ["Charges from +4 to −2 were calculated, in a supercell of 96 atoms whose images lie 11.0 Å apart. There, at one mean-value k-point, away from Γ, VASP relaxed 43 defect structures with PBEsol, and then, with r²SCAN, the best at each charge that the defect held. A relaxation stops, often at its first step in the second functional, once it is predicted to gain under 4 meV more in the first or 8 meV in the second, and that gain is counted. One that runs out of steps may have up to 50 meV left. The size correction (after Kumagai and Oba) uses a static permittivity of 10.2 to 12.7 by axis.", "VASP then ran HSE06 on five of the defect's structures and on the perfect cell, with the atoms held. Those are the states that were stable in r²SCAN or might become so, with any other spin that lay lowest in PBEsol but that neither of the two could hold, and the hybrid hasn't tested any other charge. The valence-band top is the perfect cell's highest level, moved by r²SCAN's step from its k-point to the true top, and the gap of 6.7 eV is HSE06's by our DFT code.", "Where Mn has a partly filled d or f shell, its levels are less sure, since its structures and spins come from semilocal functionals, and a hybrid too can misplace such a shell.", "Only the nearest neighbours are listed, so longer bonds may be left out.", "The remaining notes are on the crystal's structure and ground state.", "The gap in r²SCAN is typically 20 to 30% too narrow, by our tests."], "caution": "Some of these results are doubtful; see the notes after them.", "structure": {"origin_choice": 2, "cell": {"a": 6.591, "c": 5.793}, "sites": [["Sc", "4a", 0, 0.75, 0.125], ["P", "4b", 0, 0.25, 0.375], ["O", "16h", 0, 0.0698, 0.2065]], "relaxed_in": "r²SCAN", "starting_structure": "a measured one from the Crystallography Open Database"}, "values": {"host_band_gap_eV": 6.7, "stable_charges": [1, 0, -1], "further_charges_may_be_stable": true, "transition_levels": [{"charges": "+1/0", "above_valence_band_eV": 0.4, "below_conduction_band_eV": 6.3}, {"charges": "0/-1", "above_valence_band_eV": 1.61, "below_conduction_band_eV": 5.09}]}, "ground_state": {"method": "r²SCAN", "program": "our DFT code", "energy_above_hull_meV_per_atom": 0, "magnetic_order": "none"}, "notes_on_the_results": {"notes": ["As the Fermi level rises through the gap, the defect's charge goes from +1 to 0, then −1. (+1/0) lies 0.40 eV above the valence-band top and 6.30 eV below the conduction-band bottom. (0/−1) lies 1.61 eV above the valence-band top and 5.09 eV below the conduction-band bottom.", "Counting from the valence-band top, the study from r²SCAN's energies, in the same gap, has (+1/0) at 1.07 eV; (0/−1) at 2.05 eV.", "At a charge of +1, with three unpaired electrons and 87% of the atoms' spin on one Mn, it has 6 O at 1.93 to 2.18 Å, where Sc had 8 O at 2.16 to 2.26 Å (of which 2 O are now 2.55 to 2.63 Å away), and lies 0.3 Å off the site. At a charge of 0, with four unpaired electrons and 94% of the atoms' spin on one Mn, it has 7 O at 2.00 to 2.44 Å, where Sc had 8 O at 2.16 to 2.26 Å (of which 1 O is now 2.50 Å away). At a charge of −1, with five unpaired electrons and 96% of the atoms' spin on one Mn, it has 8 O at 2.19 to 2.34 Å, where Sc had 8 O at 2.16 to 2.26 Å.", "At a charge of −2 the run of a structure that isn't among the stable ones in r²SCAN didn't finish soundly, and is left out.", "These further numbers aren't settled. A state at a charge of +2 isn't counted, since a carrier is held only weakly or loosely, and a distortion that wasn't calculated might trap it. If it is counted, then by HSE06's own states, at +2, +1, 0 and −1, the uncounted state at a charge of +2 misses being stable by 0.14 eV. The energy of so spread a hole depends on the cell. At its one k-point, the perfect crystal's highest filled level lies 0.02 eV below the valence-band top, and the hole gains up to 0.13 eV by exchange with itself.", "HSE06 often makes so wide a gap too narrow, by a few tenths of an eV or, in the widest, by over 2 eV, so levels may lie further from one edge or both than is given, and one just inside the true gap may be missed."]}, "run_times": {"this_property": ["Our DFT code, r²SCAN single point (12 atoms, 72 k-points): 6 s on 4 vCPUs (Intel Xeon Platinum 8375C).", "Our DFT code, HSE06 single point with band energies (12 atoms, 45 k-points, bands at 3 k-points): 20 s on 16 vCPUs (AMD EPYC).", "Our DFT code, r²SCAN single point with band energies (12 atoms, 192 k-points, bands at 4 k-points): 6 s on 4 vCPUs (AMD EPYC).", "Our DFT code, r²SCAN DFPT Γ-point phonons, permittivity and Born charges with their ground state (12 atoms, 72 k-points, further k-points of its own for the field's response): 12 s on 16 vCPUs (Intel Xeon).", "pydefect, finite-size charge corrections, 46 runs: 2 to 5 s each on 4 vCPUs, summing to 1.9 min.", "Its runs, timed or not, include those on the perfect crystal, and the semilocal search for the defect's structures."]}}